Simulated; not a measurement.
{"formula": "GdB4", "space_group": "P4/mbm", "property": "relaxed structure and formation energy", "method": {"name": "r²SCAN", "program": "dft", "known_error": "On alloys and other crystals with few anions or none in our tests, it missed measured formation enthalpies by 0.05 eV per atom and volumes by 1.5% on average. Its competing phases and elements may have used one too. Put on one zero, their energies agreed within 0.13 meV per atom in nine of ten, but about one magnetic run in fifty ended in another state."}, "notes": ["A learned potential took the relaxation's first steps, and DFT finished it. No distortion of lower symmetry was looked for, except any that an order of spins or orbitals brings, so the crystal may be unstable against one.", "The hull is built from a list of measured and predicted phases of these elements, in the same method. Most of those were relaxed by a learned potential and then loosely by DFT, which in a few left the potential's cell as it was.", "The states at the Fermi level are averaged over about 0.1 eV.", "A label such as B1 counts that element's sites, in the structure's order.", "The formation energy is relative to ferromagnetic hcp Gd and α-rhombohedral B.", "Our list of phases has no other structure of this formula, so none was compared.", "r²SCAN can choose the wrong magnetic order in a metal."], "values": {"formation_energy_eV_per_atom": -0.646, "energy_above_hull_meV_per_atom": 0, "cohesive_energy_eV_per_atom": 6.4, "band_gap_eV": 0.0, "states_at_fermi_level_per_eV_per_atom": 0.1, "unenhanced_sommerfeld_coefficient_mJ_per_K2_per_mol_of_atoms": 0.23, "density_g_per_cm3": 6.47, "volume_Å3_per_atom": 10.3, "magnetic_order": "antiferromagnetic", "kind_of_order_is_decided_in_this_method": true, "net_moment_μB_per_formula_unit": 0.0, "dimensions_of_bonding": 3, "is_polar": false, "nearest_neighbours_Å": {"B–B": 1.65, "Gd–B": 2.74}, "neighbours": {"Gd": "18 B at 2.74 to 3.08 Å and 5 Gd at 3.69 Å", "B1": "5 B (1 at 1.65 and 4 at 1.75 Å) and 4 Gd at 2.74 Å", "B2": "3 B (2 at 1.73 and 1 at 1.77 Å) and 6 Gd (4 at 2.88 and 2 at 3.08 Å)", "B3": "5 B (1 at 1.73, 2 at 1.75 and 2 at 1.81 Å) and 4 Gd (2 at 2.76 and 2 at 2.84 Å)"}, "lowest_mixture_of_other_formulas": [{"formula": "GdB6", "space_group": "Pm-3m", "share_of_atoms": 0.6, "formation_energy_eV_per_atom": -0.494, "structure_is_from": "the Materials Project"}, {"formula": "Gd2B5", "space_group": "P2_1/c", "share_of_atoms": 0.4, "formation_energy_eV_per_atom": -0.624, "structure_is_from": "the Materials Project"}], "energy_above_that_mixture_meV_per_atom": -100}, "measured": ["The measured magnetic order is antiferromagnetic, in a noncollinear pattern, at 2.2 K, by spherical neutron polarimetry, on a single crystal (Blanco et al., Physical Review B, 2006).", "The measured ordered moment of its Gd atoms is 7.14 ± 0.17 μB, at 2.2 K, by spherical neutron polarimetry, on a single crystal (Blanco et al., Physical Review B, 2006).", "The measured Néel temperature is 43 K, by magnetic susceptibility, on a single crystal (Shon et al., arXiv:1911.02754, 2019).", "The measured direction of the moments is along [110] and equivalent directions, in a noncollinear array, at 2.2 K, by spherical neutron polarimetry, on a single crystal (Blanco et al., Physical Review B, 2006).", "The measured Weiss temperature is −68 K, in the basal plane (quoted by Kim and Aronson, arXiv:1202.0220, 2012).", "The measured bulk modulus is 177.2 GPa, with its pressure derivative fixed at 4, at room temperature, by x-ray diffraction under pressure, on a powder (Yusa and Iga, 2025).", "The measured melting point is 2923 K (quoted by Brunt et al., Crystals, 2019).", "A real order can be non-collinear, or repeat over a longer distance than any of the few arrangements that are calculated.", "An ordered moment that is measured by neutrons includes the orbital part, and in an antiferromagnet is lowered by zero-point fluctuations of the spins, while a calculated one is the spin within a sphere.", "Measured: density 6.44 g/cm³ (X-ray lattice parameters).", "Measured: density 6.47 g/cm³ (tetragonal, theoretical density).", "Measured: density 6.444 g/cm³ (X-ray density)."], "structure": {"cell": {"a": 7.136, "c": 4.044}, "sites": [["Gd", "4g", 0.1829, 0.6829, 0], ["B", "4e", 0, 0, 0.2035], ["B", "4h", 0.4125, 0.9125, 0.5], ["B", "8j", 0.0385, 0.1753, 0.5]], "relaxed_in": "r²SCAN", "before_relaxation": {"source": "a calculated one from the Materials Project", "space_group": "P4/mbm", "cell": {"a": 7.138, "c": 4.045}, "sites": [["Gd", "4g", 0.183, 0.683, 0], ["B", "4e", 0, 0, 0.2034], ["B", "4h", 0.4125, 0.9125, 0.5], ["B", "8j", 0.0385, 0.1754, 0.5]]}}, "notes_on_the_results": {"notes": ["The relaxed crystal is itself among the listed phases, one from the Materials Project, and the Materials Project or the COD lists a sample in its space group.", "Its electrons could fill whole bands, but these overlap the next by at least 0.73 eV."]}, "run_times": {"relaxation_and_ground_state": ["r²SCAN single point (20 atoms, 48 k-points, spin-polarised): 14 s on 4 vCPUs (AMD EPYC).", "r²SCAN single point, 14 runs (spin-polarised): from 7 s (20 atoms, 250 k-points, light settings) to 30 s (20 atoms, 400 k-points) on 16 vCPUs (AMD EPYC), summing to 3.4 min.", "r²SCAN relaxation, 2 runs (20 atoms, spin-polarised): 14 s (180 k-points, 5 steps) and 46 s (400 k-points, 4 steps) on 16 vCPUs (AMD EPYC).", "r²SCAN single point with band energies, 4 runs (20 atoms, 400 k-points, spin-polarised): from 27 s (bands at 20 k-points) to 76 s (bands at 587 k-points) on 16 vCPUs (AMD EPYC), summing to 3.2 min.", "Together these used 2.0 vCPU-hours."]}}